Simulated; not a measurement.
{"defect": "interstitial H", "place": "2.0 Å from the electrode's outer plane at interface 1", "stack": "monoclinic HfO₂(010) between W(110) electrodes", "series": ["Interstitial H, in a stack of monoclinic HfO₂(010) between W(110) electrodes, by its depth", "Interstitials at interface 1, in a stack of monoclinic HfO₂(010) between W(110) electrodes, by the element", "Interstitial H at the interface, for monoclinic HfO₂ between electrodes, by the electrode"], "model": "The clean cell has 243 atoms and an area of 107 Å², with sides of 10.6 and 10.2 Å. It repeats the electrode and the oxide with no vacuum, so it's a shorted capacitor with two interfaces, whose outer planes of metal are 21.1 Å apart. The electrode is 5 atomic planes of bcc W(110). It's strained by +1.9% and −1.6% in the plane, to fit the oxide, which has r²SCAN's lattice. The oxide has its exact formula, with no further oxygen for the electrode. From interface 1 to 2, its planes of 8 cations have 8, 16, 16, 16, 16, 16, 16 and 8 O atoms before, between and after them. The learned potential PET-MAD annealed its faces from 2200 K, with springs that kept the electrode whole and the layers from mixing. r²SCAN took the lowest of 3 such stacks, tried 14 local disturbances on it (none of the last round lowered it by over 0.06 eV), and relaxed its atoms and period. It is one model, and a real interface has many structures.", "method": "Plane-wave PAW DFT, with waves that fade out about a cutoff of 510 eV and end at 561, a shifted 2×2×1 k-mesh and 0.2 eV of Gaussian smearing, extrapolated to none. The meta-GGA r²SCAN relaxed all the atoms. The screened hybrid HSE06, the meta-GGA LAK and the GGA PBEsol are single points on its structures. Each functional's last run had a search for lower electronic states, and a free spin unless a note says otherwise. A hybrid gives the oxide the widest gap of these, and is the least suited to the metal. The learned potential PET-MAD tried it in 14 voids of this region, and relaxed 26 more starts around the best. r²SCAN relaxed 5 of the resulting forms. Before r²SCAN's lowest form was chosen, another learned potential relaxed 64 distortions of the best so far, and r²SCAN relaxed 2 of the new forms that it gave. The lattice is the clean stack's. Every formation energy includes r²SCAN's step to a 4×4×1 mesh, which is +0.03 eV. The oxide's band edges are its bulk's in the same functional, lined up by the potential at its inner atoms. The cell is neutral, so any charge on the defect comes from the electrodes, whose Fermi level sets it. Every value is for this cell's 9.4 × 10¹³ defects per cm², with no correction to a lone defect. Inside the oxide that density favours smaller charges, lowers a positive defect's levels and raises a negative one's. No value has vibrations or temperature.", "known_errors": "Against 10 measured barriers for electrons, in stacks with stoichiometric interfaces, HSE06 was 1.34 eV off on average (42% of their size), mostly too low. That failed our check, as it did no better between like cases than predicting no change. Against 8 measured barriers for electrons, in stacks with oxidised interfaces, HSE06 was 0.80 eV off on average (25% of their size), mostly too low. That failed our check, as it did no better between like cases than predicting no change. A defect's shift of the barrier had the measured sign in 9 of 9 cases in HSE06, as a median over sites, though 7 of those medians were under 0.1 eV. No formation energy or size of a shift was checked. Where this model's barriers differ from a real gate's, a defect inside the oxide can take another charge there, and its energy differs by about its charge times that. In r²SCAN, doubling the cell's area (at one k-point) lowered the formation energies of charged defects inside the oxide by 0.07 to 0.21 eV in HfO₂ (four cases, averaging 3.5% of their mean size) and by 0.4 to 0.5 eV in SiO₂ (three, 23%). It moved two in amorphous Al₂O₃ by −0.1 and +0.7 eV, the second of which had rebuilt the small cell's glass, and two at an interface by up to 0.06 eV. A harder search, from other random starts, agreed within 0.02 eV in 22 of 23 sampled cases, and lowered one O vacancy in a glass by 1.4 eV (23%). Both used only PET-MAD. Further starts from another learned potential lowered 5 of 50 cases by over 0.1 eV, by a median of 0.4 eV (19%) and up to 4.8, and the method says whether this case had those. No search annealed, so a lower form can still be missed, above all in a glass.", "conventions": "A formation energy exchanges atoms with H₂ molecules. Edges and peaks count from the Fermi level, and the near atoms' places from the defect, with z rising through the oxide from interface 1 to 2. The barrier runs from the Fermi level to the oxide's conduction edge. The bands' shift fades towards a far electrode because the two are shorted. The barrier's shift follows that of the bands back to the nearer interface, and a positive one raises the electrode's effective work function. A peak is one in the density of Kohn–Sham states on the oxide's atoms near the defect, between −5 and +2.8 eV, and isn't a charge transition level. An orbital of both spins that lay wholly on those atoms would count as two states.", "formation_energy_eV": {"HSE06": -0.92, "LAK": -0.8, "r²SCAN": -0.88, "PBEsol": -0.93}, "electron_barrier_of_the_clean_interface_eV": {"HSE06": 1.43, "LAK": 1.17, "r²SCAN": 1.04, "PBEsol": 0.79}, "shift_of_that_barrier_eV": {"HSE06": 0.01, "LAK": 0.03, "r²SCAN": 0.01, "PBEsol": 0.01}, "agreement_of_the_functionals": {"formation_energy": "the same sign in all, with a spread of 0.13 eV, or 15% of its mean size", "shift_of_the_barrier": "within 0.02 eV of zero in some, with a spread of 0.02 eV"}, "relaxed_structure": {"r²SCAN": {"bonds_angstrom": {"H244": {"W66": 1.81, "Hf86": 2.19, "Hf89": 2.29}}, "largest_move_of_a_host_atom_angstrom": {"within 5 Å": 0.13, "beyond": 0.04}, "near_atoms_angstrom": {"H244": [0.0, 0.0, 0.0], "W66": [-0.03, 0.04, -1.81], "Hf86": [-0.8, -1.95, 0.6], "Hf89": [2.05, 0.25, 0.99], "O99": [0.62, -1.09, 1.96], "O92": [-1.49, 1.43, 1.76], "O105": [1.15, 1.42, 2.38], "O102": [-2.03, -1.02, 2.05], "Hf108": [-0.54, 0.33, 3.15], "W63": [2.64, 0.78, -1.98], "Hf84": [-1.34, 3.08, 0.51], "W65": [-0.25, -2.57, -2.22], "W67": [0.19, 2.76, -1.98], "Hf88": [-3.21, 0.49, 1.11], "W70": [-2.73, -0.57, -2.07], "W62": [2.48, -1.95, -1.84], "O82": [-3.08, 2.09, -0.09]}}}, "other_minima_without_the_electronic_search": {"r²SCAN": [{"eV_higher": 0.13, "bonded_to": "two W and one Hf"}, {"eV_higher": 0.18, "bonded_to": "one Hf and one W"}, {"eV_higher": 0.23, "bonded_to": "two W and one Hf"}, {"eV_higher": 0.31, "bonded_to": "three W"}, {"eV_higher": 0.35, "bonded_to": "three W and one Hf"}]}, "electrons": {"HSE06": {"oxide_edges_nearest_the_defect_in_the_clean_stack_eV": {"valence": -4.25, "conduction": 1.43}, "those_edges_as_the_layer_of_defects_shifts_them_eV": {"valence": -4.26, "conduction": 1.42}, "peaks_that_it_adds_in_that_gap": "none found", "bader_electrons_gained_by_the_electrode": -0.44, "bader_charges": {"H244": -0.62, "W66": 0.13, "Hf86": 2.35, "Hf89": 2.39}, "their_changes_from_the_clean_stack": {"W66": 0.36, "Hf86": 0.06, "Hf89": 0.06}, "spin_on_the_near_atoms_muB": 0.0, "shift_of_the_oxide's_bands_eV_by_distance_from_that_interface": {"5 Å": -0.01, "8 Å": 0.01, "11 Å": 0.01, "14 Å": 0.01, "17 Å": 0.0}}, "LAK": {"oxide_edges_nearest_the_defect_in_the_clean_stack_eV": {"valence": -3.63, "conduction": 1.17}, "those_edges_as_the_layer_of_defects_shifts_them_eV": {"valence": -3.63, "conduction": 1.18}, "peaks_that_it_adds_in_that_gap": "none found", "bader_electrons_gained_by_the_electrode": -0.47, "bader_charges": {"H244": -0.66, "W66": 0.15, "Hf86": 2.35, "Hf89": 2.4}, "their_changes_from_the_clean_stack": {"W66": 0.39, "Hf86": 0.06, "Hf89": 0.06}, "spin_on_the_near_atoms_muB": 0.57, "shift_of_the_oxide's_bands_eV_by_distance_from_that_interface": {"5 Å": 0.0, "8 Å": 0.02, "11 Å": 0.01, "14 Å": 0.01, "17 Å": 0.01}}, "r²SCAN": {"oxide_edges_nearest_the_defect_in_the_clean_stack_eV": {"valence": -3.54, "conduction": 1.04}, "those_edges_as_the_layer_of_defects_shifts_them_eV": {"valence": -3.55, "conduction": 1.04}, "peaks_that_it_adds_in_that_gap": "none found", "bader_electrons_gained_by_the_electrode": -0.42, "bader_charges": {"H244": -0.62, "W66": 0.15, "Hf86": 2.29, "Hf89": 2.34}, "their_changes_from_the_clean_stack": {"W66": 0.37, "Hf86": 0.06, "Hf89": 0.06}, "spin_on_the_near_atoms_muB": 0.0, "shift_of_the_oxide's_bands_eV_by_distance_from_that_interface": {"5 Å": -0.01, "8 Å": 0.01, "11 Å": 0.01, "14 Å": 0.01, "17 Å": 0.0}}, "PBEsol": {"oxide_edges_nearest_the_defect_in_the_clean_stack_eV": {"valence": -3.19, "conduction": 0.79}, "those_edges_as_the_layer_of_defects_shifts_them_eV": {"valence": -3.19, "conduction": 0.79}, "peaks_that_it_adds_in_that_gap": "none found", "bader_electrons_gained_by_the_electrode": -0.37, "bader_charges": {"H244": -0.57, "W66": 0.12, "Hf86": 2.17, "Hf89": 2.21}, "their_changes_from_the_clean_stack": {"W66": 0.32, "Hf86": 0.06, "Hf89": 0.06}, "spin_on_the_near_atoms_muB": 0.0, "shift_of_the_oxide's_bands_eV_by_distance_from_that_interface": {"5 Å": 0.0, "8 Å": 0.01, "11 Å": 0.01, "14 Å": 0.01, "17 Å": 0.0}}}, "run_times": ["survey of an interstitial's places with the learned potential PET-MAD (244 atoms): 59 s on 16 vCPUs (Intel Xeon).", "search of the defect's forms with the learned potential PET-MAD (244 atoms): 443 s on 16 vCPUs (AMD EPYC).", "relaxation with r²SCAN, 8 runs (243 to 244 atoms): 144 to 502 s each on 16 vCPUs (AMD EPYC, Intel Xeon).", "single point with r²SCAN, 4 runs (243 to 244 atoms): 283 to 1,670 s each on 32 vCPUs (AMD EPYC, Intel Xeon).", "relaxations with a learned potential, and not DFT (244 atoms): 9 s on one shared H100.", "single point with HSE06, 2 runs (243 to 244 atoms): 513 to 525 s each on one H200.", "single point with LAK, 2 runs (243 to 244 atoms): 2,284 to 4,608 s each on 32 vCPUs (AMD EPYC).", "single point with PBEsol, 2 runs (243 to 244 atoms): 478 to 1,156 s each on 32 vCPUs (AMD EPYC, Intel Xeon)."]}